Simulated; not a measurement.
{"formula": "Sc3CoNi2", "space_group": "Cmmm", "property": "orbital make-up of the electronic states", "method": {"name": "r²SCAN, with Löwdin's projections of the states", "program": "our DFT code", "known_error": "In our tests on 61 crystals, our DFT code and VASP agreed within 0.05 eV on a centre and 1 point on a share nine times in ten, but another choice of orbitals often changes a share by 10 to 60% of itself, and typically moves a centre by 0.1 eV, or by 0.3 for an early metal's d and 0.7 for a metal's p."}, "notes": ["Our DFT code projects the states on free atoms' orbitals, made orthogonal by Löwdin's method, and our own script averages over energy, so counts and shares are approximate.", "A shell's centre is the mean energy of the middle 80% of its filled states, over all its element's atoms, and its marks are the means around their 10% and 90% points. Its count includes its share of the bonds, so a formally empty shell has one too.", "Energies are from the Fermi level, and states are counted down to −12 eV, or −17 for Sc 3d. A shell may have gaps between its marks, so its centre is a mean and needn't be a level. Weight in a distant band can pull a mark far out, and the centre too.", "Densities of states are of both spins, and are converged to about 5%, except beside narrow peaks and in dips. Those at the Fermi level are averaged over about 0.1 eV, so beside a steep edge they take in its tail.", "The rest of the states lies in shells that aren't named, such as most elements' outer s, or in no orbital, as between the atoms. Most metals' empty p shells aren't projected on, so their neighbours' counts and shares take in part of that weight.", "The d shell of Sc is wide enough to take in part of the neighbours' states, so its weight in the filled states and at the Fermi level can be too high.", "The remaining notes are on the crystal's structure and ground state.", "r²SCAN puts the magnetic metals Cr, Fe and Co too low in energy beside many of their compounds, so one that has been made can seem unstable, most of all where that element is among its competing phases.", "r²SCAN can give a metal moments that are too large, or that the real one lacks, and can choose the wrong order."], "values": {"filled_shells": {"Sc 3d": {"electrons_per_atom": 2.0, "centre_eV": -2.1, "lower_mark_eV": -3.7, "upper_mark_eV": -0.5}, "Co 3d": {"electrons_per_atom": 7.9, "centre_eV": -2.06, "lower_mark_eV": -3.3, "upper_mark_eV": -1.2}, "Ni 3d": {"electrons_per_atom": 8.9, "centre_eV": -2.19, "lower_mark_eV": -3.0, "upper_mark_eV": -1.4}}, "states_at_the_fermi_level_per_eV_per_atom": 0.5, "mean_states_per_eV_per_atom_in_ranges_from_the_fermi_level": {"−1.5 to 0 eV": 0.82, "−0.3 to 0 eV": 0.46, "0 to 0.3 eV": 0.54, "0 to 1.5 eV": 0.9}, "shares_at_the_fermi_level_percent": {"Sc 3d": 43, "Ni 3d": 22, "Co 3d": 5, "the rest": 29}, "states_at_the_fermi_level_per_eV_per_atom_of_its_element": {"Sc 3d": 0.43, "Co 3d": 0.15, "Ni 3d": 0.33}}, "structure": {"cell": {"a": 4.461, "b": 13.381, "c": 6.287}, "sites": [["Sc", "4k", 0, 0, 0.2501], ["Sc", "8n", 0, 0.3326, 0.2487], ["Co", "4i", 0, 0.1663, 0], ["Ni", "2b", 0.5, 0, 0], ["Ni", "2c", 0.5, 0, 0.5], ["Ni", "4j", 0, 0.1657, 0.5]], "relaxed_in": "r²SCAN", "starting_structure": "a calculated one from the Alexandria database"}, "ground_state": {"method": "r²SCAN", "program": "our DFT code", "energy_above_hull_meV_per_atom": 2, "magnetic_order": "ferromagnetic"}, "notes_on_the_results": {"notes": ["Within 1.5 eV of the Fermi level the density of states, per eV and atom and averaged over about 0.1 eV, is highest (1.70) at −1.25 eV. Within 1.5 eV of the Fermi level it is lowest (0.44) at −0.55 eV."]}, "run_times": {"this_property": ["Our DFT code, r²SCAN single point with density of states (12 atoms, 486 k-points, 2,816-point k-mesh for the density of states, spin-polarised): 1.8 min on 16 vCPUs (AMD EPYC)."]}}